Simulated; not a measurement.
{"formula": "SrLa2MgIr", "space_group": "P4/mmm", "property": "plasma frequency and Fermi velocity", "method": {"name": "r²SCAN", "program": "The DFT code and BoltzTraP2 26.3.1", "known_error": "In our tests on 28 metals, its plasma frequencies missed the measured ones by 13% in the median and were mostly too high, most of all in the magnets Fe and FeSn, at 1.7 and 2.6 times the measured."}, "notes": ["BoltzTraP2 interpolated the bands from 308 irreducible k-points. The sums over the Fermi surface are at 300 K, without spin–orbit coupling. The plasma frequency is Drude's, unscreened. All electrons are taken to have one mean free path λ, which isn't calculated. Correlations that make electrons heavier are left out."], "values": {"plasma_frequency_eV": 3.06, "rms_fermi_velocity_1e5_m_per_s": 4.97, "resistivity_times_mean_free_path_1e-16_ohm_m2": 27.6, "lowest_plasma_frequency_eV": 2.57, "highest_plasma_frequency_eV": 3.28, "resistivity_times_mean_free_path_along_best_axis_1e-16_ohm_m2": 24.3, "resistivity_times_mean_free_path_along_worst_axis_1e-16_ohm_m2": 37.6}, "structure": {"cell": {"a": 5.606, "c": 5.429}, "sites": [["Sr", "1a", 0, 0, 0], ["La", "2e", 0, 0.5, 0.5], ["Mg", "1c", 0.5, 0.5, 0], ["Ir", "1d", 0.5, 0.5, 0.5]], "relaxed_in": "r²SCAN", "starting_structure": "a calculated one from the Alexandria database"}, "ground_state": {"method": "r²SCAN", "program": "dft", "energy_above_hull_meV_per_atom": 90, "magnetic_order": "none"}, "notes_on_the_results": {"notes": ["The plasma frequency is 3.28 eV in the ab plane and 2.57 along c, with a root mean square of 3.06. On their own k-mesh, these sums have 0.50 states per eV and atom at the Fermi level.", "The resistivity times λ is 24.3 × 10⁻¹⁶ Ω m² in the ab plane and 37.6 along c, with a harmonic mean of 27.6."]}, "run_times": {"this_property": ["r²SCAN single point with band energies, 2 runs (5 atoms, 250 k-points): 18 s (bands at 58 k-points) and 27 s (bands at 128 k-points) on 4 vCPUs.", "r²SCAN single point with band energies, 3 runs (5 atoms, 250 k-points): from 13 s (bands at 308 k-points) to 14 s (bands at 320 k-points) on 16 vCPUs (Intel Xeon), summing to 40 s.", "BoltzTraP2, band interpolation and Boltzmann transport, 3 runs (5 atoms, 5 bands): from 4 s (58 irreducible k-points) to 4 s (308 irreducible k-points) on 4 vCPUs (AMD EPYC), summing to 12 s.", "Together these used 14 vCPU-minutes."]}}